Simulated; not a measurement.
{"formula": "Nb2PdPt3", "space_group": "Pmm2", "property": "Bader charges", "method": {"name": "r²SCAN, with Bader's analysis of the density", "program": "our DFT code", "known_error": "In our tests on over 100 crystals, our DFT code's and VASP's mean charges of an element differed by 0.01 e in the median, and by about 0.3 e at most, in perchlorates, where our DFT code's match a calculation with all the electrons."}, "notes": ["Sites are numbered by element in the order of the structure's list, and are given only where an element's atoms differ by 0.05 e or more.", "A Bader charge is not an oxidation state: in a salt it's usually smaller, and in an alloy it also counts how the atoms share the space.", "Our own script averages the atoms' charges, and gives any maximum of the density on a bond between two like atoms of a non-metal or metalloid to those atoms.", "Electrons between the atoms, as in an electride, count as an atom's unless the density has a maximum there.", "The values leave out spin–orbit coupling."], "values": {"mean_charges_e": {"Nb": 1.4, "Pd": -0.46, "Pt": -0.78}, "charges_of_unlike_sites_e": {"Nb1": 1.43, "Nb2": 1.38, "Pt1": -0.77, "Pt2": -0.74, "Pt3": -0.83}, "mean_basin_volumes_Å3": {"Nb": 12.6, "Pd": 15.7, "Pt": 17.9}}, "structure": {"cell": {"a": 2.812, "b": 3.962, "c": 8.486}, "sites": [["Nb", "1a", 0, 0, 0], ["Nb", "1d", 0.5, 0.5, 0.5001], ["Pd", "1a", 0, 0, 0.6671], ["Pt", "1a", 0, 0, 0.3393], ["Pt", "1d", 0.5, 0.5, 0.1646], ["Pt", "1d", 0.5, 0.5, 0.8327]], "relaxed_in": "r²SCAN", "starting_structure": "a calculated one from the Open Quantum Materials Database"}, "ground_state": {"method": "r²SCAN", "program": "our DFT code", "energy_above_hull_meV_per_atom": 11, "magnetic_order": "none"}, "run_times": {"this_property": ["Our DFT code, r²SCAN single point with Bader charges (6 atoms, 936 k-points): 25 s on 4 vCPUs (AMD EPYC)."]}}